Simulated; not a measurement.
{"formula": "Sr2FeTaO6", "space_group": "P2_1/c", "property": "quasiparticle band gap", "method": {"name": "G₀W₀ from r²SCAN, without phonons or spin–orbit coupling, but for the values that name the coupling", "program": "VASP 6.6.1", "known_error": "In our tests on 16 magnetic insulators of 3d metals, G₀W₀ from r²SCAN missed the measured gap, mostly an optical one, by 0.35 eV on average and by 1.1 at worst, and was usually too narrow."}, "notes": ["The d orbitals of Fe are filled as in the ground state, but neither r²SCAN nor G₀W₀ has a U.", "Whether the gap is direct is judged in the zone of the magnetic cell, which is twice as large as the crystal's primitive cell and folds its bands.", "Excitations within a partly filled d shell can absorb light far below this gap.", "VASP gives the quasiparticle levels, in the ground state's magnetic order, and our own scripts extrapolate them in k-points and basis and interpolate them between k-points.", "The remaining notes are on the crystal's structure and ground state.", "r²SCAN+U can choose the wrong magnetic order, or give one to a crystal that really has none."], "caution": "Some of these results are doubtful; see the notes after them.", "values": {"band_gap_eV": 3.24, "gap_type": "indirect, but nearly direct", "least_direct_gap_eV": 3.26, "numerical_error_eV": 0.22, "band_gap_with_spin_orbit_eV": 3.19, "band_gap_in_r²SCAN_eV": 1.88, "quasiparticle_weight_at_valence_top": 0.75, "quasiparticle_weight_at_conduction_bottom": 0.68}, "measured": ["Measured on Sr2FeTaO6 (alloy, Pnma): band gap 2.08 eV (nanostructure, diffuse reflectance)."], "structure": {"cell": {"a": 5.634, "b": 5.613, "c": 9.724, "beta": 125.41}, "sites": [["Sr", "4e", 0.2473, 0.0087, 0.7497], ["Fe", "2a", 0, 0, 0], ["Ta", "2d", 0.5, 0, 0.5], ["O", "4e", 0.2141, 0.2343, 0.4748], ["O", "4e", 0.2408, 0.7386, 0.4746], ["O", "4e", 0.3012, 0.0034, 0.2525]], "relaxed_in": "r²SCAN+U (U = 2.5 eV on Fe)", "starting_structure": "a calculated one from the Materials Project"}, "ground_state": {"method": "r²SCAN+U", "program": "our DFT code", "energy_above_hull_meV_per_atom": 0, "band_gap_eV": 2.68, "band_gap_with_spin_orbit_eV": 2.64, "magnetic_order": "antiferromagnetic"}, "notes_on_the_results": {"notes": ["Other k-points, in another valley or along a flat band, lie so near an edge in energy that whether the gap is direct is too close to tell.", "By their charge within the atoms' spheres, the states at the top are 57% O p and 27% Fe d, and those at the bottom 75% Fe d. In these runs r²SCAN's own gap is 1.88 eV. The electrons' permittivity ε∞, in the RPA on r²SCAN's orbitals, is 5.0 on the finest mesh. The quasiparticles' weights Z are 0.75 at the top and 0.68 at the bottom.", "Convergence: meshes of 2 and 8 k-points, with the screening and the empty bands cut off at 100 eV, put the two edge states 3.58 eV apart. Extrapolating the mesh changes that by 0.00 eV, and extrapolating the basis by −0.33 eV. These steps are numerical, and only their sum is G₀W₀'s gap. The basis's effect was found on a coarse mesh, in the chemical cell with parallel spins, with cutoffs of up to 340 eV, and carried to these states by a fit on their orbitals. The gap's numerical error is about ±0.22 eV, mostly from the basis.", "With spin–orbit coupling and the spins along c, the gap is 3.19 eV. The shifts are those of like states in PBEsol+U, at the edges' k-points and others near them in energy. They are found in a fixed potential, so any reordering of the d orbitals is left out. Self-consistent r²SCAN+U was tried first, but didn't finish, or didn't reach this state or find its like levels."]}, "run_times": {"this_property": ["VASP, G₀W₀@r²SCAN quasiparticle energies with ground states in r²SCAN+U and r²SCAN, 2 runs (2 k-points, 100 eV screening cutoff, spin-polarised): 6.0 min (20 atoms, 656 bands) and 33 min (40 atoms, 1,312 bands) on 16 vCPUs (AMD EPYC).", "VASP, G₀W₀@r²SCAN quasiparticle energies with ground states in r²SCAN+U and r²SCAN, 3 runs (spin-polarised): from 36 min (20 atoms, 2 k-points, 2,464 bands, 260 eV screening cutoff) to 5.6 h (40 atoms, 2×2×2 k-mesh, 1,312 bands, 100 eV screening cutoff) on 32 vCPUs, summing to 7.6 h.", "VASP, r²SCAN+U band energies with and without spin–orbit coupling, including ground states in r²SCAN+U and r²SCAN, with its SCF unconverged (40 atoms, 2 k-points, spin-polarised): 2.5 h on 16 vCPUs (AMD EPYC).", "VASP, PBEsol+U band energies with and without spin–orbit coupling, including ground states in r²SCAN+U, r²SCAN and PBEsol+U (40 atoms, 2 k-points, spin-polarised): 27 min on 16 vCPUs (AMD EPYC).", "Together these used 301 vCPU-hours."]}}